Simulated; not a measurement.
{"property": "binding of a point defect to a dislocation", "host": "AlAs", "host_structure": "zinc-blende", "dislocation": "90° Shockley partial", "burgers_vector": "1/6⟨112⟩, 2.32 Å long", "line": "⟨110⟩", "glide_plane": "{111}", "core": "Al core", "form": "glide set, with the double-period reconstruction", "defect": "Bi in place of As", "series": ["Substitutes for As, and its vacancy, at the 90° Shockley partial (Al core; double period) in AlAs, by defect", "Bi in place of As at the dislocations of AlAs, by dislocation"], "definition": "The defect's energy in the perfect crystal less that at its best place found at the core, each over the same cell without it, so that a positive value means attraction. The defect is defined by the atoms added and removed, and may take any shape. The main value has the Fermi level at the middle of each method's own gap, and on each side the charge that HSE06 makes stable there, among those found. The cores' own bands keep their filling.", "cell": "A periodic cell of 576 atoms, 16.1 Å long along the line, has two straight dislocations of opposite sign, joined by a ribbon of intrinsic stacking fault. Each lies 20 Å from the nearest other, and the cell was strained to cancel its mean stress, except along the line. The two cores are chemically unlike, and can carry opposite charges, which shifts each one's electrostatic potential. One dislocation takes the defect.", "method": "Plane-wave PAW DFT in our DFT code, at 0 K, with no vibrations or spin–orbit coupling. Every run has a cutoff of 330 eV (the middle of its fade, and below the program's default for many elements), with our DFT code's larger frozen core for As, and Gaussian smearing of 0.01 eV. r²SCAN relaxed the structures, at its own lattice. The values in HSE06 and a dielectric-dependent r²SCAN hybrid (12.1% exact exchange, which is 1/ε∞ in r²SCAN) are single points on those. Each supercell's energy follows our DFT code's search for lower electronic states, magnetic ones included. The reference is a perfect supercell of 576 atoms with the same length along the line. Forces are under 0.02 eV/Å, at the k-point (¼, ¼, ¼). Charged cells have Kumagai and Oba's correction, with r²SCAN's static permittivity (a mean of 10.3), and the two cells are aligned by the potential at the atoms farthest from the cores. A charge counts only where our own test finds its carriers bound to the defect, and not spread through the cell or along a core. A carrier that only a hybrid's own relaxation would trap is missed.", "search": "At the core the learned potential PET-MAD made 64 relaxations, from unlike sites and from random leaps. At each charge of the main search another learned potential relaxed 44 starts. DFT relaxed 24 structures: the lowest of those and some sites picked for their strain or bonding, and at other charges its own lowest and some with a bond opened. The perfect crystal was searched likewise, with 3 in DFT.", "known_errors": "This kind of calculation missed its small check against measurements. In Si, r²SCAN binds neutral O 44% and neutral B 90% more strongly than measured, and neutral Au 53% more weakly, though measurements average over sites. A weaker check of sites, mostly against images of nitride alloys, passed with 9 of 10: in eight cases in GaN, AlN and diamond (four from one experiment) r²SCAN puts the solute on the observed side of the core, as its size alone would, and in GaN it picks the dislocation that gathers more Al, but not the one that gathers more Mg. Binding energies in other hosts, and the charge levels, are unchecked. In 15 repeats, a cell with 1.8 times the atoms changed r²SCAN's binding by 0.025 eV (3%) on average, and by up to 0.08 eV (20%) for a charged dopant in GaAs. In 5, a longer line changed it by 0.016 eV (1%) on average. In 29 random cases, two searches from different seeds, one twice as wide and neither with exchanges of atoms, gave main values within 0.05 eV in 25. For a vacancy and an interstitial in SiC they differed by 0.6 and 0.7 eV (19 and 66%). In 6 cases the energy at some charge differed by over 0.1 eV, so the other charges and the levels are less sure. On 67 bindings in 14 semiconductors, r²SCAN in VASP differed by 0.024 eV (2%) on average, and at most by 0.18 eV (43%), for Cu in InP. That leaves out five in which VASP ended in another spin state, and those in which it gave no value. In 58 tests of r²SCAN, PBEsol and RPBE on small cells, these settings gave forces within 0.5% of those at 600 eV with the default cores.", "doubts": ["A charged defect's binding here includes the electrostatic potential of a charged line, which depends on the distance to the other core, and in a real crystal on its screening."], "charge": {"at_the_core": 2, "in_the_perfect_crystal": 0}, "binding_energy_eV": {"r²SCAN": 0.68, "HSE06": 0.77, "dielectric-dependent r²SCAN hybrid": 0.72}, "agreement": "All find attraction. They span 0.09 eV, or 12% of their mean size.", "by_charge": {"+3": {"r²SCAN at the core": "5 Al at 2.72–3.09 Å, 1.0 μB, but not stable while the clean core is neutral, so the core itself may hold these carriers", "r²SCAN in the perfect crystal": "not calculated"}, "+2": {"r²SCAN at the core": "5 Al at 2.72–3.06 Å, 0.0 μB", "r²SCAN in the perfect crystal": "leaves holes in a band"}, "+1": {"r²SCAN at the core": "4 Al at 2.70–2.76 Å, 1.0 μB", "r²SCAN in the perfect crystal": "not calculated"}, "0": {"r²SCAN at the core": "4 Al at 2.70–2.77 Å, 0.0 μB", "r²SCAN in the perfect crystal": "4 Al at 2.65 Å, 0.0 μB", "binding_eV": {"r²SCAN": 0.61, "HSE06": 0.59}}, "−2": {"r²SCAN at the core": "changes the other dislocation's bonds, probably by passing carriers to it", "r²SCAN in the perfect crystal": "leaves electrons in a band"}}, "charge_levels": {"about": "Transitions between the charges that count, in eV above the perfect crystal's valence edge, so with no shallow, hydrogen-like ones. HSE06 has only the charges that r²SCAN makes stable, or nearly so, in or near its gap, at the core or in the crystal. The core's are given only within the window in which the clean core stays neutral, as judged by the clean array's bands and by opening a bond to trap two carriers. Here it's narrowed by a deeper trap, which separate runs found by relaxing a guest's charged form without the guest.", "r²SCAN": {"crystal's_gap": 1.81, "in_the_perfect_crystal": "none found", "window": [0.81, 1.29], "at_the_core": {"+2/0": 0.94}, "binding_eV_with_the_Fermi_level_at_the_window's_ends": [0.87, 0.61]}, "HSE06": {"crystal's_gap": 2.09, "in_the_perfect_crystal": "none found", "window": [0.97, 1.68], "at_the_core": {"+2/0": 1.13}, "binding_eV_with_the_Fermi_level_at_the_window's_ends": [0.92, 0.59]}}, "by_place": {"about": "r²SCAN's binding at each unlike place that it relaxed, with the charge 0 there and in the perfect crystal. It leaves out 4 where the defect didn't hold that charge or the other dislocation changed, which may be lower.", "columns": ["x from the core's middle (Å)", "y", "the clean site's volume (% over the crystal's)", "nearest atoms", "binding (eV)"], "rows": [[-2.4, -3.4, 8.1, "4 Al at 2.70–2.77 Å", 0.61], [1.1, -3.5, 4.6, "4 Al at 2.67–2.75 Å", 0.44], [-10.6, -10.2, 0.1, "4 Al at 2.65–2.66 Å", 0.01, "between the dislocations"], [3.3, 3.0, -3.3, "4 Al at 2.60–2.66 Å", -0.24]]}, "structures_in_r²SCAN": {"about": "Of the main states. Atoms are given in Å from the guest, with z along the line, and at the core y normal to {111}. The crystal's nearest neighbours are 2.46 Å apart. A Löwdin charge depends on its basis, and suits only a comparison of the two places.", "clean_core": {"period_ang": 8.03, "in_8.03_ang_of_line": {"rings_of_3_4_5_or_7_atoms": {"5": 4, "7": 8}, "atoms_without_their_four_usual_neighbours": {"Al bonded to 1 Al and 3 As": 4}}, "shortest_and_longest_bonds_ang": {"Al–As": [2.4, 2.6], "Al–Al": [2.57, 2.58]}, "least_and_greatest_bond_angle_deg": [92, 136]}, "at_the_core": {"ang_from_the_core's_middle": 0.3, "side": "level with its middle", "clean_site's_Voronoi_volume_percent_over_the_crystal's": 2.1, "clean_site's_neighbours": {"Al": 4}, "electron's_potential_energy_at_the_clean_site_over_the_far_atoms'_eV": 0.51, "nearest_atoms": "5 Al at 2.72–3.06 Å", "ang_off_its_site": 0.78, "host_atoms_that_moved_over_0.3_bonds": 1, "Lowdin_charge_e": -0.07, "moment_added_to_the_cell_muB": 0.0, "charge_correction_eV": 0.28, "atoms": ["Bi 0.00 0.00 0.00", "Al 0.06 -2.72 0.08", "Al -0.49 0.92 2.66", "Al -0.56 0.95 -2.71", "Al 2.93 0.77 0.11", "Al -2.96 0.78 0.10", "As 0.00 3.24 -2.01", "As -0.06 3.27 2.15", "As -2.33 -3.42 0.10", "As 1.35 -3.42 -1.93", "Al -1.08 4.03 0.05", "As 0.98 -0.30 4.10", "As 1.37 -3.46 2.06", "As 0.89 -0.19 -4.27"]}, "in_the_perfect_crystal": {"nearest_atoms": "4 Al at 2.65 Å", "ang_off_its_site": 0.0, "host_atoms_that_moved_over_0.3_bonds": 0, "Lowdin_charge_e": -0.09, "moment_added_to_the_cell_muB": 0.0, "relaxation_volume_from_the_cell's_pressure_ang3": 15.5, "atoms": ["Bi 0.00 0.00 0.00", "Al -1.25 0.89 2.16", "Al -1.25 0.89 -2.16", "Al 0.00 -2.65 0.00", "Al 2.50 0.89 0.00", "As 0.00 0.00 4.06", "As 0.00 0.00 -4.06", "As 3.53 0.00 2.04", "As 1.18 -3.33 2.04", "As 3.53 0.00 -2.04", "As 1.18 -3.33 -2.04", "As -2.36 -3.33 0.00", "As 2.35 3.33 0.00", "As -3.53 0.00 2.03", "As -3.53 0.00 -2.03", "As -1.18 3.33 2.03", "As -1.18 3.33 -2.03"]}}, "run_times": ["r²SCAN relaxation of the host alone in the dipole's cell, with a search for lower electronic states, in our DFT code (576 atoms): 30 s on one H100.", "a search of a defect's sites and shapes, with the learned potential PET-MAD, 2 runs (576 atoms): 142 to 187 s each on 16 vCPUs (Intel Xeon).", "r²SCAN relaxation of the defect in the dipole's cell, with a search for lower electronic states, in our DFT code, 24 runs (576 atoms): 28 to 221 s each on one H100.", "relaxations with a learned potential, and not DFT, 8 runs (576 atoms): 6 to 11 s each on one shared H100.", "r²SCAN relaxation of the host after the guest has left, in the dipole's cell, with a search for lower electronic states, in our DFT code, 4 runs (576 atoms): 38 to 45 s each on one H100.", "HSE06 single point of the defect in the dipole's cell, with a search for lower electronic states, in our DFT code, 3 runs (576 atoms): 49 to 52 s each on one H100.", "HSE06 single point of the host alone in the dipole's cell, with a search for lower electronic states, in our DFT code (576 atoms): 49 s on one H100.", "r²SCAN relaxation of carriers that the clean core traps, in the dipole's cell, with a search for lower electronic states, in our DFT code, 2 runs (576 atoms): 29 to 52 s each on one H100.", "HSE06 single point of carriers that the clean core traps, in the dipole's cell, with a search for lower electronic states, in our DFT code (576 atoms): 49 s on one H100.", "dielectric-dependent r²SCAN hybrid single point of the defect in the dipole's cell, with a search for lower electronic states, in our DFT code (576 atoms): 70 s on one H100.", "dielectric-dependent r²SCAN hybrid single point of the host alone in the dipole's cell, with a search for lower electronic states, in our DFT code (576 atoms): 77 s on one H100.", "r²SCAN relaxation of the host alone in the perfect supercell, with a search for lower electronic states, in our DFT code (576 atoms): 24 s on one H100.", "r²SCAN relaxation of the defect in the perfect supercell, with a search for lower electronic states, in our DFT code, 3 runs (576 atoms): 27 to 48 s each on one H100.", "HSE06 single point of the defect in the perfect supercell, with a search for lower electronic states, in our DFT code (576 atoms): 51 s on one H100.", "HSE06 single point of the host alone in the perfect supercell, with a search for lower electronic states, in our DFT code (576 atoms): 50 s on one H100.", "dielectric-dependent r²SCAN hybrid single point of the defect in the perfect supercell, with a search for lower electronic states, in our DFT code (576 atoms): 72 s on one H100.", "dielectric-dependent r²SCAN hybrid single point of the host alone in the perfect supercell, with a search for lower electronic states, in our DFT code (576 atoms): 72 s on one H100."]}